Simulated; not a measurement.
{"formula": "BaV2(P2O7)2", "space_group": "P-1", "property": "lattice thermal conductivity", "of": {"temperature_K": 300}, "method": {"name": "the phonons' Boltzmann equation with three-phonon, four-phonon and isotope scattering but none by spins, and wave-like tunnelling between branches, on forces from r²SCAN+U", "program": "The DFT code, phono3py 4.13 and FourPhonon 1.3, with our own scripts for the force constants", "known_error": "In our test of r²SCAN near 300 K on 44 crystals that are bonded in three dimensions, it lay typically 13% above single crystals' measured values and 50% above polycrystals', and one in ten was off by a factor of 2. None of those was a metal or a magnet, or held hydrogen."}, "notes": ["Those differ slightly, which adds to the error of any difference between the runs, and can by itself fail a check.", "The crystal is taken as perfectly ordered, and any mixing of its elements on one kind of site, as in a solid solution, would usually lower the conductivity, and greatly if their masses differ widely.", "The conductivity is a mean over directions, for the perfect lattice as it is at 0 K, whether or not that survives to this temperature.", "The force constants were fitted to the forces in 142 randomly displaced supercells, with Born charges found by perturbation theory with PBEsol+U, on the crystal as relaxed in that, with a U of 2.4 eV on V.", "The forces are those of the ferromagnetic state that was calculated, at 0 K. Heat that the spins carry is left out, and so is their scattering of phonons. That scattering would lower the lattice's part, above all where the spins are disordered. In our test at 300 K, MnF₂, MnO and MnTe, and NiO and Fe₂O₃ with a U, came out at 0.7 to 1.4 times their measured conductivities, but Cr₂O₃ at 3.4 times.", "The strongest bonds set the cubic forces' share, which says little of a loosely held atom.", "The carriers' medians are weighted by the heat that each mode carries, and that of the free path needn't be the product of the other two. These medians follow whichever modes still carry the heat, so more scattering can raise them.", "Branches are counted from the lowest at each wavevector.", "The phonons' mesh has 343 wavevectors, and a listed mode's share of the heat is that of all its equivalent wavevectors together. The modes nearest Γ also stand for the longer waves that the mesh misses, so their shares, and those of the lowest frequencies, depend on the mesh.", "Tunnelling between branches is in the conductivity, and is left out of the shares of the heat and of the medians.", "The grains' walls are taken to scatter every phonon. The values by axis within one grain have the bulk crystal's tunnelling.", "The heat capacity and the diffusivity too are the vibrations' alone.", "Wavevectors q are in the reciprocal axes of the conventional cell.", "The remaining notes are on the crystal's structure and ground state.", "In our tests on oxides, the gap in r²SCAN with a U missed measured ones by 0.5 eV on average, and was about as often too wide as too narrow.", "r²SCAN+U can choose the wrong magnetic order, or give one to a crystal that really has none."], "caution": "The crystal's structure or ground state is in some doubt; see the notes after the results.", "values": {"conductivity_W_per_m_K": 3.3, "conductivity_by_axis_W_per_m_K": {"a": 3.2, "b": 3.1, "c": 3.4}, "isotopically_pure_conductivity_W_per_m_K": 3.3, "conductivity_in_100_nm_grains_W_per_m_K": 2.5, "conductivity_by_axis_within_one_100_nm_grain_W_per_m_K": {"a": 2.7, "b": 2.5, "c": 2.4}, "frequency_below_which_heat_is_carried_in_100_nm_grains_cm-1": {"50%": 97, "90%": 314}, "percent_of_heat_by_the_lowest_three_branches_in_100_nm_grains": 44, "lattice_thermal_diffusivity_mm2_per_s": 1.7, "isochoric_heat_capacity_MJ_per_m3_K": 1.96, "heat_carriers": {"median_free_path_nm": 14, "median_speed_km_per_s": 2.7, "median_lifetime_ps": 5.7, "percent_of_heat_capacity_that_carries_half_the_heat": 1.4}, "frequency_below_which_heat_is_carried_cm-1": {"50%": 71, "90%": 278}, "percent_of_heat_by_frequency_cm-1": {"0 to 50": 32, "50 to 100": 31, "100 to 150": 14, "150 to 200": 6, "200 to 250": 4, "250 to 300": 4, "300 to 350": 3, "350 to 400": 2, "over 400": 4}, "percent_of_heat_by_branch": {"1": 14, "2": 25, "3": 17, "4": 7, "5": 4, "6": 3, "7 to 63": 29}, "modes_that_carry_the_most_heat": [{"branch": 1, "at": "q = (0, 0, 1/7)", "equivalent_wavevectors": 2, "frequency_cm-1": 19, "speed_km_per_s": 3.0, "lifetime_ps": 120, "percent_of_heat": 4.4}, {"branch": 2, "at": "q = (0, 0, 1/7)", "equivalent_wavevectors": 2, "frequency_cm-1": 21, "speed_km_per_s": 3.3, "lifetime_ps": 75, "percent_of_heat": 3.4}, {"branch": 2, "at": "q = (1/7, 0, −1/7)", "equivalent_wavevectors": 2, "frequency_cm-1": 33, "speed_km_per_s": 3.8, "lifetime_ps": 39, "percent_of_heat": 2.8}, {"branch": 2, "at": "q = (0, 1/7, 0)", "equivalent_wavevectors": 2, "frequency_cm-1": 28, "speed_km_per_s": 3.6, "lifetime_ps": 36, "percent_of_heat": 2.6}, {"branch": 3, "at": "q = (0, 0, 1/7)", "equivalent_wavevectors": 2, "frequency_cm-1": 35, "speed_km_per_s": 5.1, "lifetime_ps": 22, "percent_of_heat": 2.4}, {"branch": 1, "at": "q = (1/7, 0, 0)", "equivalent_wavevectors": 2, "frequency_cm-1": 27, "speed_km_per_s": 3.5, "lifetime_ps": 34, "percent_of_heat": 2.4}, {"branch": 3, "at": "q = (0, 1/7, 0)", "equivalent_wavevectors": 2, "frequency_cm-1": 51, "speed_km_per_s": 5.5, "lifetime_ps": 14, "percent_of_heat": 2.3}, {"branch": 1, "at": "q = (1/7, −1/7, 0)", "equivalent_wavevectors": 2, "frequency_cm-1": 29, "speed_km_per_s": 2.9, "lifetime_ps": 42, "percent_of_heat": 2.0}], "heat_capacity_weighted_anharmonic_linewidth_percent_of_frequency": 1.6, "cubic_forces_at_classical_thermal_displacements_percent_of_harmonic": 13, "four_phonon_percent_of_heat_carrying_phonons_scattering": 8, "tunnelling_percent_of_conductivity": 9}, "structure": {"cell": {"a": 6.158, "b": 6.31, "c": 7.912, "alpha": 96.44, "beta": 101.26, "gamma": 105.72}, "sites": [["Ba", "1a", 0, 0, 0], ["V", "2i", 0.3789, 0.6946, 0.2296], ["P", "2i", 0.1854, 0.47, 0.8096], ["P", "2i", 0.4792, 0.2468, 0.3341], ["O", "2i", 0.0628, 0.6764, 0.2612], ["O", "2i", 0.2176, 0.6462, 0.9674], ["O", "2i", 0.261, 0.601, 0.6589], ["O", "2i", 0.3108, 0.3609, 0.2429], ["O", "2i", 0.3355, 0.3144, 0.8463], ["O", "2i", 0.4327, 0.0233, 0.2175], ["O", "2i", 0.472, 0.2314, 0.521]], "relaxed_in": "r²SCAN+U (U = 1 eV on V)", "starting_structure": "a calculated one from the Materials Project"}, "ground_state": {"method": "r²SCAN+U", "program": "dft", "energy_above_hull_meV_per_atom": 0, "magnetic_order": "ferromagnetic", "kind_of_order_is_decided_in_this_method": false}, "notes_on_the_results": {"notes": ["The conductivity would be 8% higher without four-phonon scattering, and unchanged in the relaxation-time approximation.", "Our own correction for the longest sound waves, which phono3py's mesh samples poorly, gives 12% of the conductivity.", "Tunnelling isn't calculated again for the mean values without four-phonon scattering, with one isotope of each element and in grains, but is held at 0.31 W/(m K).", "By the fitted force constants, the lowest optical mode at Γ is 59 cm⁻¹, with 76% of its kinetic energy on Ba and 12% on O; and the lowest mode of the waves that double the cell, at q = (1/2, 1/2, 1/2), is 38 cm⁻¹, with 82% of its kinetic energy on Ba and 13% on O. Under 40 cm⁻¹ the fit can be off by tens of cm⁻¹, and can hide a weak instability.", "A separate calculation of its harmonic spectrum, by frozen waves, found no imaginary mode at its own wavevectors.", "The remaining notes are on the crystal's structure and ground state.", "The magnetic order is undecided, since the lowest states are too close to rank with confidence.", "The gap depends on the order: in r²SCAN+U and on the same k-points, another state, with opposed spins and no net moment, has a gap that is 0.18 eV wider."]}, "run_times": {"this_property": ["Drawing of randomly displaced supercells: 5 s on 4 vCPUs (AMD EPYC).", "r²SCAN+U single point, 144 runs (spin-polarised): from 25 s (63 atoms, 6 k-points) to 8.0 min (105 atoms, 2×2×2 k-mesh) on 16 vCPUs (AMD EPYC), summing to 4.4 h.", "r²SCAN+U single point, 2 runs (spin-polarised): 23 min (84 atoms, 2×2×2 k-mesh) and 32 min (105 atoms, 9 k-points) on 32 vCPUs.", "r²SCAN+U single point, with its SCF unconverged (84 atoms, 2×2×2 k-mesh, spin-polarised): 7.9 min on 16 vCPUs (AMD EPYC).", "PBEsol+U single point, 4 runs (21 atoms, spin-polarised): from 10 s (18 k-points, light settings) to 30 s (40 k-points) on 4 vCPUs (AMD EPYC), summing to 74 s.", "PBEsol+U single point (21 atoms, 144 k-points, spin-polarised): 32 s on 16 vCPUs (AMD EPYC).", "PBEsol+U search for the lowest filling of the orbitals, 2 runs (21 atoms, 12 k-points, spin-polarised, light settings): 13 to 79 s each on 4 vCPUs (AMD EPYC).", "PBEsol+U relaxation (21 atoms, 40 k-points, spin-polarised, 6 steps): 18 s on 16 vCPUs (AMD EPYC).", "PBEsol+U single point with band energies, 2 runs (21 atoms, 144 k-points, spin-polarised): 23 s (bands at 52 k-points) and 62 s (bands at 158 k-points) on 16 vCPUs (AMD EPYC).", "PBEsol+U DFPT permittivity and Born charges with their ground state (21 atoms, 60 k-points, 96-point k-mesh for the field's response in a reduced basis, spin-polarised): 4.1 min on 16 vCPUs (AMD EPYC).", "phono3py and FourPhonon, phonon Boltzmann transport with three-phonon scattering and randomly sampled four-phonon processes, after a fit of force constants to given forces (21 atoms, 343 three-phonon q-points): 20 min on 16 vCPUs (AMD EPYC).", "Together these used 108 vCPU-hours."]}}